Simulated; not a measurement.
{"formula": "Pd2SnO6", "space_group": "C2/m", "property": "lattice thermal conductivity", "of": {"temperature_K": 600}, "method": {"name": "the phonons' Boltzmann equation with three-phonon, four-phonon and isotope scattering, and wave-like tunnelling between branches, on forces from r²SCAN+rVV10", "program": "The DFT code, phono3py 4.13 and FourPhonon 1.3, with our own scripts for the force constants", "known_error": "In our test of r²SCAN+rVV10 near 300 K on 14 crystals of layers or chains, and none of molecules, it was typically a factor of 1.4 from the measured value, and mostly too high."}, "notes": ["The conductivity is a mean over directions, for the perfect lattice as it is at 0 K, whether or not that survives to this temperature.", "The force constants were fitted to the forces in 158 randomly displaced supercells, with Born charges found by perturbation theory with r²SCAN.", "Across weak bonds the value is the least sure: in three layered crystals, other random supercells moved it by 11 to 24%, and the ratio of the best direction to the worst by up to 37%.", "The strongest bonds set the cubic forces' share, which says little of a loosely held atom.", "The carriers' medians are weighted by the heat that each mode carries, and that of the free path needn't be the product of the other two. These medians follow whichever modes still carry the heat, so more scattering can raise them.", "The carriers' speed along a direction is only its part that way, and the figures that name no direction are of the mean.", "Branches are counted from the lowest at each wavevector.", "The phonons' mesh has 1,350 wavevectors, and a listed mode's share of the heat is that of all its equivalent wavevectors together. The modes nearest Γ also stand for the longer waves that the mesh misses, so their shares, and those of the lowest frequencies, depend on the mesh.", "Tunnelling between branches is in the conductivity, and is left out of the shares of the heat and of the medians.", "The grains' walls are taken to scatter every phonon. The values by axis within one grain include tunnelling.", "The crystal is taken as perfectly ordered, and any mixing of its elements on one kind of site, as in a solid solution, would usually lower the conductivity, and greatly if their masses differ widely.", "Wavevectors q are in the reciprocal axes of the conventional cell.", "The values leave out spin–orbit coupling.", "The remaining notes are on the crystal's structure and ground state.", "The gap of an oxide of Zn, Cd, In or tetravalent Sn in r²SCAN+rVV10 is often half the real one."], "structure": {"cell": {"a": 12.236, "b": 3.11, "c": 5.572, "beta": 93.13}, "sites": [["Pd", "4i", 0.3326, 0, 0.6604], ["Sn", "2a", 0, 0, 0], ["O", "4i", 0.1678, 0, 0.1101], ["O", "4i", 0.1716, 0, 0.5725], ["O", "4i", 0.4937, 0, 0.7544]], "relaxed_in": "r²SCAN+rVV10", "starting_structure": "a calculated one from the Alexandria database"}, "values": {"conductivity_W_per_m_K": 22, "conductivity_by_axis_W_per_m_K": {"a": 14, "b": 38, "c": 12}, "principal_conductivities_W_per_m_K": [1.9, 26, 38], "isotopically_pure_conductivity_W_per_m_K": 23, "conductivity_in_100_nm_grains_W_per_m_K": 15, "conductivity_by_axis_within_one_100_nm_grain_W_per_m_K": {"a": 9.0, "b": 27, "c": 7.7}, "frequency_below_which_heat_is_carried_in_100_nm_grains_cm-1": {"50%": 148, "90%": 254}, "percent_of_heat_by_the_lowest_three_branches_in_100_nm_grains": 39, "lattice_thermal_diffusivity_mm2_per_s": 6.9, "isochoric_heat_capacity_MJ_per_m3_K": 3.22, "heat_carriers": {"median_free_path_nm": 32, "median_speed_km_per_s": 4.2, "median_lifetime_ps": 6.7, "percent_of_heat_capacity_that_carries_half_the_heat": 2.8}, "heat_carriers_along_the_best_direction": {"median_speed_km_per_s": 3.7, "median_lifetime_ps": 6.1, "percent_of_heat_capacity_that_carries_half_the_heat": 2.3}, "heat_carriers_along_the_worst_direction": {"median_speed_km_per_s": 1.3, "median_lifetime_ps": 20, "percent_of_heat_capacity_that_carries_half_the_heat": 0.28}, "frequency_below_which_heat_is_carried_cm-1": {"50%": 115, "90%": 239}, "percent_of_heat_by_frequency_cm-1": {"0 to 50": 17, "50 to 100": 25, "100 to 150": 19, "150 to 200": 21, "200 to 250": 11, "250 to 300": 4, "over 300": 4}, "percent_of_heat_by_branch": {"1": 6, "2": 21, "3": 23, "4": 12, "5": 13, "6": 11, "7 to 27": 16}, "modes_that_carry_the_most_heat": [{"branch": 3, "at": "q = (0, 0, 1/9)", "equivalent_wavevectors": 2, "frequency_cm-1": 35, "speed_km_per_s": 6.8, "lifetime_ps": 79, "percent_of_heat": 2.0}, {"branch": 3, "at": "q = (1/5, 0, 0)", "equivalent_wavevectors": 2, "frequency_cm-1": 30, "speed_km_per_s": 6.8, "lifetime_ps": 88, "percent_of_heat": 1.6}, {"branch": 2, "at": "q = (1/5, 1/15, 0)", "equivalent_wavevectors": 4, "frequency_cm-1": 37, "speed_km_per_s": 4.4, "lifetime_ps": 70, "percent_of_heat": 1.2}, {"branch": 3, "at": "q = (1/5, 1/15, 0)", "equivalent_wavevectors": 4, "frequency_cm-1": 61, "speed_km_per_s": 7.1, "lifetime_ps": 26, "percent_of_heat": 1.2}, {"branch": 2, "at": "q = (0, 1/15, 0)", "equivalent_wavevectors": 2, "frequency_cm-1": 31, "speed_km_per_s": 4.3, "lifetime_ps": 100, "percent_of_heat": 1.2}, {"branch": 2, "at": "q = (0, 1/15, 1/9)", "equivalent_wavevectors": 4, "frequency_cm-1": 40, "speed_km_per_s": 4.3, "lifetime_ps": 66, "percent_of_heat": 1.2}, {"branch": 3, "at": "q = (0, 1/15, 1/9)", "equivalent_wavevectors": 4, "frequency_cm-1": 61, "speed_km_per_s": 7.0, "lifetime_ps": 25, "percent_of_heat": 1.1}, {"branch": 3, "at": "q = (0, 1/15, 0)", "equivalent_wavevectors": 2, "frequency_cm-1": 52, "speed_km_per_s": 7.3, "lifetime_ps": 34, "percent_of_heat": 1.1}], "heat_capacity_weighted_anharmonic_linewidth_percent_of_frequency": 1.2, "cubic_forces_at_classical_thermal_displacements_percent_of_harmonic": 18, "four_phonon_percent_of_heat_carrying_phonons_scattering": 8, "tunnelling_percent_of_conductivity": 2}, "ground_state": {"method": "r²SCAN+rVV10", "program": "dft", "energy_above_hull_meV_per_atom": 102, "magnetic_order": "none"}, "notes_on_the_results": {"notes": ["The direction of the lowest principal value lies 41° from c.", "The conductivity would be 11% higher without four-phonon scattering, and 5% lower in the relaxation-time approximation.", "Our own correction for the longest sound waves, which phono3py's mesh samples poorly, gives 7% of the conductivity.", "By the fitted force constants, the lowest optical mode at Γ is 80 cm⁻¹, with 56% of its kinetic energy on Sn, 26% on Pd and 18% on O; and the lowest mode of the waves that double the cell, at q = (1, 0, 1/2), is 41 cm⁻¹, with 50% of its kinetic energy on Pd, 28% on Sn and 21% on O. A mode can be low because its atoms are heavy, so these shares needn't show which atom is held most loosely.", "A separate calculation of its harmonic spectrum, by frozen waves, found no imaginary mode at its own wavevectors."]}, "run_times": {"this_property": ["Drawing of randomly displaced supercells: 1 s on 4 vCPUs (Intel Xeon).", "r²SCAN+rVV10 single point, 132 runs: from 5 s (45 atoms, 2×2×2 k-mesh) to 23 s (45 atoms, 3×3×3 k-mesh) on 16 vCPUs, summing to 24 min.", "r²SCAN+rVV10 single point, 30 runs: from 9 s to 45 s (both of those: 27 atoms, 18 k-points) on 4 vCPUs, summing to 7.4 min.", "r²SCAN DFPT permittivity and Born charges with their ground state (9 atoms, 150 k-points, further k-points of its own for the field's response): 21 s on 16 vCPUs (Intel Xeon).", "phono3py and FourPhonon, phonon Boltzmann transport with three-phonon scattering and randomly sampled four-phonon processes, after a fit of force constants to given forces (9 atoms, 1,350 three-phonon q-points): 6.7 min on 16 vCPUs (Intel Xeon).", "Together these used 8.7 vCPU-hours."]}}